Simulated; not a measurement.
{"formula": "ScCoNiGa", "space_group": "F-43m", "property": "altermagnetism and spin splitting", "method": {"name": "r²SCAN", "program": "dft", "known_error": "Its classing of a given order agreed with a second analysis for all 137 antiferromagnets in our tests, so it is as sure as the calculated order and structure."}, "notes": ["The remaining notes are on the crystal's structure and ground state.", "r²SCAN puts the magnetic metals Cr, Fe and Co too low in energy beside many of their compounds, so one that has been made can seem unstable, most of all where that element is among its competing phases.", "r²SCAN can give a metal moments that are too large, or that the real one lacks, and can choose the wrong order."], "caution": "The crystal's structure or ground state is in some doubt; see the notes after the results.", "values": {"is_altermagnet": false, "largest_spin_moment_within_a_sphere_μB": 1.42}, "structure": {"cell": {"a": 6}, "sites": [["Sc", "4a", 0, 0, 0], ["Co", "4c", 0.25, 0.25, 0.25], ["Ni", "4d", 0.75, 0.75, 0.75], ["Ga", "4b", 0.5, 0.5, 0.5]], "relaxed_in": "r²SCAN", "starting_structure": "a calculated one from the Open Quantum Materials Database"}, "ground_state": {"method": "r²SCAN", "program": "dft", "energy_above_hull_meV_per_atom": 22, "magnetic_order": "antiferromagnetic"}, "notes_on_the_results": {"notes": ["In the calculated order, spins are opposed in 2/3 of the Co–Co pairs at 4.24 Å and in none at 6.00 Å. The real crystal's pattern can be another.", "It isn't an altermagnet, since a translation takes one spin's atoms to the other's, which makes the two spins' bands the same at every k-point. None of the orders that were searched is one.", "The remaining notes are on the crystal's structure and ground state.", "In its magnetic order, a distortion strains the crystal by up to 0.3%, which is averaged out in the structure that is given."]}}